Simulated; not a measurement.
{"material": "amorphous SiO₂/largely crystalline HfO₂ with an oxide layer of Pm", "family": "dipole layers between amorphous silica and largely crystalline hafnia", "design": {"dopant": "Pm", "codopant": null, "share": 50}, "added_cations_1e14_per_cm2": {"Pm": 7.26}, "method": "Learned potentials made this structure. NEP89 quenched the two films, and PET-MAD relaxed them, and then, with every mass set to 25 u, melted the middle of the stack at 5000 K, held it at 3200 K for 4.5 ps, cooled it to 1400 K in 9 ps and then to 100 K, and relaxed it. r²SCAN in our DFT code at 500 eV (PAW, Γ point, dipole correction) then relaxed it for up to 12 steps, towards 0.12 eV/Å. Atoms tagged 0 stayed where the potentials put them, and those tagged 2 moved as one body. The undoped stacks' and crystalline oxides' values were calculated beforehand in our DFT code, with the same PAW files. A threshold shift is the vacuum step of a blank, which is the same stack with a layer of HfO₂, less this stack's. The learned potential is poor for open 4f shells, so it melted La in place of Pm, and only the DFT relaxation tells the two apart. There Pm is trivalent, with its 4f electrons held in the core, so their levels are left out of the gap.", "check_against_measurements": "This method missed its check: for six elements, differences between mean shifts were 0.32 V off, where 0.25 was allowed and predicting no change gives 0.44. That supports a large change's direction, and not its size. The other quantities are unchecked. No measured shift was compared for Pm.", "limits": "There is no silicon channel, gate metal or fixed charge, and the layer was put at the interface by hand. The potentials have no explicit long-range electrostatics. PET-MAD's energies favour large dipoles more than r²SCAN's do, so it probably exaggerates differences between layers. The slab's free faces can set its gap. The melt's height is fixed by an assumed volume for each oxide, which the added thickness mostly repeats.", "note": "This is one small glass. Its step scatters from glass to glass by 0.6 to 1.2 V, depending on the layer, so only the mean of many is a prediction. A state's shares are as our DFT code divides it among the atoms, and another division would give other shares.", "caution": "Some of these results are doubtful; see the notes after them.", "zero_of_the_shifts": "The blank only adds HfO₂ to HfO₂, which should shift nothing, yet its vacuum step lies 0.26 ± 0.05 V from that of the stack with no layer, for an unknown cause. So the zero of these shifts is unsure by about that much, and those from the blank were mostly more negative than the measured ones.", "threshold_shift_of_all_cells_V": {"mean": -0.532, "standard_error": 0.08, "cells": 127, "mean_from_the_stack_with_no_layer": -0.267}, "r2SCAN": {"vacuum_step_hafnia_less_silica_eV": -1.533, "slab_gap_eV": 3.821, "highest_filled_state_shares": {"Si": 0.03, "O": 0.92, "Hf": 0.0, "Pm": 0.04}, "lowest_empty_state_shares": {"Si": 0.0, "O": 0.46, "Hf": 0.54, "Pm": 0.0}, "threshold_shift_V": -0.007, "largest_force_left_eV_per_angstrom": 0.107, "dopants": {"Pm": {"effective_coordination_number": 5.48, "oxygen_bond_angstrom": 2.383, "share_of_its_oxygens_on_Si": 0.5, "share_of_its_oxygens_on_Hf": 0.53}}, "Si_O_Si_bridges": 41, "oxygens_on_one_Si": 14, "O_O_bonds": 0}, "structure_from_the_learned_potentials": {"cell_angstrom": [10.5, 10.5, 30.0], "elements": "Si O Si O O O O Si Si Si O Si Si O O O O O Si O O O Si Si O O Si O O Si Si O Si O O O O O Si O O Si O O O O O Si Si O O O O Si Si O O O O O O Si Si O O O O Si O Si O O O Hf Hf O Hf Hf O Hf Hf O O O O O O O O O Hf Hf Hf O O O O O O O Hf Hf Hf Hf O O O O Hf O O O Hf O O Hf O O O O O Hf O O O O O Hf O O O O Hf O Hf Hf Hf Hf O O O O O Hf Pm Pm O Pm O O Pm O O O O Pm O O O O Pm Pm Pm O", "tags": "11111001000011011001110101010110000100111000010100101100000111001011101122211121121121111122211112121112121211111212221211212212111211111211122111111111111111111111", "positions_angstrom": [[7.355, 6.934, 10.068], [5.708, 2.332, 14.61], [1.564, 4.268, 10.784], [1.856, 5.677, 15.632], [7.218, 0.531, 9.956], [4.228, 0.771, 6.211], [3.615, 0.023, 8.566], [10.444, 6.86, 10.315], [8.544, 1.323, 6.327], [1.654, 8.799, 6.832], [7.317, 7.693, 6.309], [6.32, 3.353, 6.363], [5.079, 3.761, 14.017], [7.264, 3.537, 10.307], [10.498, 6.438, 8.753], [6.666, 5.906, 11.177], [8.888, 6.913, 10.6], [3.289, 8.769, 6.662], [4.272, 9.977, 7.181], [6.702, 8.338, 10.352], [0.579, 8.304, 10.866], [3.486, 3.631, 14.104], [1.027, 1.058, 6.043], [5.943, 3.231, 9.365], [3.034, 5.487, 8.228], [5.21, 2.103, 10.288], [7.544, 6.204, 6.951], [8.446, 8.303, 15.721], [8.376, 9.32, 8.192], [6.845, 1.216, 14.044], [7.049, 4.417, 11.712], [3.107, 3.1, 7.337], [0.102, 6.146, 7.173], [7.594, 2.522, 5.779], [7.888, 10.376, 5.911], [0.421, 0.066, 12.513], [9.104, 5.886, 6.644], [1.35, 9.315, 8.373], [8.686, 7.097, 14.602], [9.714, 0.048, 10.182], [0.714, 5.664, 11.124], [2.081, 4.222, 7.873], [1.308, 1.248, 7.648], [0.946, 4.78, 6.865], [2.177, 1.953, 5.264], [1.214, 3.079, 11.791], [8.712, 1.345, 7.972], [6.099, 0.946, 11.04], [7.343, 9.203, 6.912], [6.665, 4.953, 6.371], [8.329, 4.141, 12.627], [1.139, 9.95, 5.784], [4.948, 0.017, 11.635], [3.879, 5.552, 9.632], [8.544, 0.18, 9.096], [5.803, 9.532, 7.303], [6.145, 2.661, 7.842], [0.892, 7.412, 6.523], [7.179, 6.339, 8.53], [7.008, 1.348, 12.396], [1.318, 3.748, 9.243], [0.457, 9.931, 11.034], [2.012, 0.276, 8.76], [4.918, 3.121, 5.526], [3.111, 4.729, 10.842], [10.025, 1.533, 5.682], [1.724, 0.336, 10.357], [5.822, 6.499, 14.642], [5.142, 4.599, 9.283], [3.613, 2.255, 6.037], [4.092, 7.038, 10.091], [5.72, 4.888, 15.002], [2.058, 9.617, 22.887], [9.064, 7.946, 24.017], [0.324, 5.509, 22.409], [9.098, 4.76, 18.509], [9.052, 2.601, 21.845], [2.033, 3.711, 15.634], [9.073, 4.519, 22.914], [4.025, 2.982, 18.904], [5.245, 7.982, 20.428], [7.314, 6.7, 24.145], [4.132, 1.16, 17.942], [6.985, 8.796, 20.757], [5.562, 1.553, 23.591], [9.256, 2.226, 19.803], [2.352, 7.926, 18.198], [3.617, 9.138, 20.227], [0.337, 8.788, 20.065], [7.217, 6.851, 13.872], [3.805, 0.218, 23.424], [7.306, 0.217, 23.435], [5.561, 7.954, 24.01], [1.732, 5.604, 18.662], [3.902, 3.722, 21.138], [5.887, 2.304, 19.712], [1.452, 0.121, 18.149], [3.816, 9.14, 24.727], [8.523, 7.702, 18.355], [9.064, 1.549, 23.607], [10.482, 0.388, 19.537], [4.658, 0.596, 16.004], [3.215, 9.763, 18.365], [3.824, 5.512, 22.407], [3.754, 6.407, 20.471], [2.063, 1.553, 23.589], [7.37, 3.726, 21.234], [2.053, 7.047, 22.21], [7.194, 4.336, 19.258], [3.838, 1.301, 21.652], [7.365, 6.114, 20.405], [5.306, 4.687, 18.694], [2.171, 2.638, 21.782], [5.574, 4.526, 22.904], [6.647, 10.393, 17.462], [0.303, 0.215, 23.434], [5.554, 7.046, 22.205], [3.814, 6.698, 24.148], [5.5, 7.783, 18.492], [0.31, 9.135, 24.735], [8.314, 1.576, 14.597], [7.647, 1.151, 18.68], [7.303, 9.138, 24.736], [0.945, 8.637, 15.704], [2.073, 4.523, 22.906], [0.314, 6.695, 24.154], [7.347, 1.288, 21.699], [7.329, 5.51, 22.407], [0.335, 3.648, 21.317], [0.626, 3.494, 17.222], [4.053, 9.37, 16.59], [5.563, 9.618, 22.875], [7.036, 8.431, 17.215], [7.385, 2.903, 17.699], [0.444, 4.148, 19.165], [8.734, 8.063, 20.331], [5.593, 2.551, 21.816], [2.06, 7.949, 24.016], [9.446, 0.908, 17.605], [2.93, 1.075, 15.164], [0.392, 1.056, 21.518], [9.067, 7.042, 22.209], [9.058, 9.613, 22.89], [1.867, 7.268, 20.088], [4.961, 8.153, 11.825], [3.941, 6.182, 17.405], [9.894, 7.392, 13.612], [8.984, 3.534, 16.167], [8.692, 10.121, 19.694], [0.45, 2.66, 14.711], [9.682, 2.318, 12.622], [4.506, 6.929, 13.854], [2.872, 9.215, 12.84], [5.904, 7.127, 16.128], [0.217, 6.073, 20.474], [1.678, 7.524, 13.775], [2.057, 2.702, 19.639], [3.436, 3.716, 17.11], [6.048, 10.426, 14.597], [9.096, 5.821, 15.584], [0.485, 0.336, 15.912], [2.893, 0.892, 12.666], [0.11, 7.02, 17.074], [5.681, 3.961, 12.527]]}, "structure_after_r2SCAN": {"cell_angstrom": [10.5, 10.5, 30.0], "elements": "Si O Si O O O O Si Si Si O Si Si O O O O O Si O O O Si Si O O Si O O Si Si O Si O O O O O Si O O Si O O O O O Si Si O O O O Si Si O O O O O O Si Si O O O O Si O Si O O O Hf Hf O Hf Hf O Hf Hf O O O O O O O O O Hf Hf Hf O O O O O O O Hf Hf Hf Hf O O O O Hf O O O Hf O O Hf O O O O O Hf O O O O O Hf O O O O Hf O Hf Hf Hf Hf O O O O O Hf Pm Pm O Pm O O Pm O O O O Pm O O O O Pm Pm Pm O", "tags": "11111001000011011001110101010110000100111000010100101100000111001011101122211121121121111122211112121112121211111212221211212212111211111211122111111111111111111111", "positions_angstrom": [[7.346, 6.934, 10.062], [5.803, 2.195, 14.452], [1.582, 4.249, 10.755], [1.989, 5.522, 15.206], [7.146, 0.495, 9.844], [4.228, 0.771, 6.211], [3.615, 0.023, 8.566], [10.432, 6.84, 10.312], [8.544, 1.323, 6.327], [1.654, 8.799, 6.832], [7.317, 7.693, 6.309], [6.32, 3.353, 6.363], [5.079, 3.545, 13.796], [7.325, 3.524, 10.182], [10.498, 6.438, 8.753], [6.7, 5.848, 11.11], [8.882, 6.93, 10.583], [3.289, 8.769, 6.662], [4.272, 9.977, 7.181], [6.683, 8.333, 10.351], [0.567, 8.296, 10.84], [3.512, 3.209, 13.698], [1.027, 1.058, 6.043], [5.95, 3.271, 9.331], [3.034, 5.487, 8.228], [5.203, 2.156, 10.25], [7.544, 6.204, 6.951], [8.512, 7.923, 15.342], [8.376, 9.32, 8.192], [6.963, 1.118, 13.852], [7.175, 4.381, 11.602], [3.107, 3.1, 7.337], [0.102, 6.146, 7.173], [7.594, 2.522, 5.779], [7.888, 10.376, 5.911], [0.415, 0.039, 12.528], [9.104, 5.886, 6.644], [1.35, 9.315, 8.373], [8.782, 6.674, 14.286], [9.676, 0.079, 10.24], [0.768, 5.668, 11.098], [2.081, 4.222, 7.873], [1.308, 1.248, 7.648], [0.946, 4.78, 6.865], [2.177, 1.953, 5.264], [1.226, 3.037, 11.736], [8.712, 1.345, 7.972], [6.09, 0.978, 10.954], [7.343, 9.203, 6.912], [6.665, 4.953, 6.371], [8.502, 4.068, 12.429], [1.139, 9.95, 5.784], [4.913, 0.126, 11.629], [3.882, 5.558, 9.62], [8.544, 0.18, 9.096], [5.803, 9.532, 7.303], [6.145, 2.661, 7.842], [0.892, 7.412, 6.523], [7.179, 6.339, 8.53], [7.118, 1.327, 12.228], [1.311, 3.734, 9.226], [0.449, 9.908, 11.04], [2.012, 0.276, 8.76], [4.918, 3.121, 5.526], [3.133, 4.694, 10.818], [10.025, 1.533, 5.682], [1.687, 0.348, 10.348], [5.803, 6.311, 14.284], [5.158, 4.641, 9.246], [3.613, 2.255, 6.037], [4.026, 7.056, 10.06], [5.359, 4.788, 14.815], [2.164, 9.347, 22.44], [9.17, 7.676, 23.571], [0.431, 5.239, 21.962], [9.193, 4.439, 18.13], [9.153, 2.331, 21.409], [2.092, 3.547, 15.269], [9.18, 4.25, 22.468], [4.112, 2.742, 18.478], [5.366, 7.716, 19.994], [7.421, 6.431, 23.698], [4.232, 0.914, 17.568], [7.113, 8.525, 20.304], [5.669, 1.284, 23.145], [9.373, 1.946, 19.388], [2.493, 7.645, 17.727], [3.721, 8.866, 19.783], [0.48, 8.522, 19.61], [7.296, 6.34, 13.645], [3.912, -0.052, 22.978], [7.413, -0.052, 22.989], [5.668, 7.684, 23.564], [1.808, 5.396, 18.193], [4.002, 3.45, 20.703], [5.994, 2.08, 19.286], [1.546, -0.137, 17.671], [3.923, 8.87, 24.281], [8.706, 7.4, 17.928], [9.171, 1.28, 23.161], [10.598, 0.148, 19.072], [4.733, 0.363, 15.65], [3.291, 9.489, 17.929], [3.931, 5.242, 21.961], [3.861, 6.135, 20.03], [2.17, 1.284, 23.143], [7.471, 3.448, 20.811], [2.16, 6.777, 21.764], [7.26, 4.053, 18.833], [3.944, 1.03, 21.209], [7.458, 5.827, 19.976], [5.387, 4.44, 18.249], [2.268, 2.363, 21.346], [5.681, 4.256, 22.458], [6.764, 10.096, 17.116], [0.41, -0.054, 22.988], [5.661, 6.776, 21.758], [3.921, 6.429, 23.701], [5.642, 7.428, 18.093], [0.416, 8.866, 24.289], [8.431, 1.497, 14.391], [7.752, 0.887, 18.272], [7.41, 8.869, 24.289], [1.009, 8.433, 15.306], [2.18, 4.254, 22.459], [0.421, 6.425, 23.707], [7.445, 1.003, 21.246], [7.436, 5.24, 21.96], [0.435, 3.377, 20.9], [0.768, 3.294, 16.857], [4.196, 9.124, 16.205], [5.67, 9.349, 22.429], [7.158, 8.145, 16.835], [7.464, 2.624, 17.284], [0.542, 3.931, 18.778], [8.876, 7.808, 19.876], [5.694, 2.289, 21.383], [2.167, 7.679, 23.569], [9.569, 0.703, 17.172], [2.951, 0.791, 14.859], [0.513, 0.782, 21.078], [9.174, 6.773, 21.763], [9.164, 9.343, 22.443], [1.985, 7.006, 19.625], [4.85, 8.293, 11.654], [4.072, 5.911, 17.002], [9.99, 7.013, 13.312], [9.182, 3.228, 15.94], [8.832, 9.844, 19.241], [0.528, 2.418, 14.428], [9.728, 2.217, 12.475], [4.59, 6.881, 13.425], [2.799, 9.15, 12.564], [5.897, 6.994, 15.735], [0.334, 5.798, 20.043], [1.726, 7.379, 13.444], [2.153, 2.455, 19.21], [3.513, 3.502, 16.701], [6.231, 10.273, 14.335], [9.257, 5.452, 15.306], [0.613, 0.126, 15.492], [2.841, 0.896, 12.508], [0.264, 6.773, 16.611], [5.836, 3.861, 12.421]]}, "notes_on_the_results": {"known_limit": "Where our DFT code holds a lanthanide's 4f shell in the core, it uses pslibrary's PAW files with an added f projector. That projector was set by agreement with VASP, so a repeat in VASP isn't wholly independent. "}, "run_times": ["melt and quench of 2 cells with the learned potential PET-MAD, 64 runs (164 atoms): 2,072 to 5,028 s each on 4 vCPUs (AMD EPYC, Intel Xeon).", "r²SCAN relaxation in our DFT code, 128 runs (164 atoms): 156 to 1,005 s each on 16 vCPUs (AMD EPYC, Intel Xeon).", "HSE06 single point in our DFT code, 4 runs (164 atoms): 430 to 716 s each on 16 vCPUs (AMD EPYC, Intel Xeon)."]}